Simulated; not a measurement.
{"material": "amorphous Ti₄₆Ge₃₃Ta₂₁ oxide", "nominal_atomic_percent": {"Ge": 10.63, "O": 67.79, "Ta": 6.76, "Ti": 14.81}, "how_its_cells_were_made": "The learned potential PET-MAD-S 1.6 cooled 6 melts of about 100 atoms (starting temperature 3100 to 4200 K) at 67 to 92 K/ps, with its pressure corrected to DFT's, to 45% of their starting temperature, and then to 300 K in a few ps. VASP, in r²SCAN+rVV10 without spin, then relaxed each glass's atoms and volume at 0 K. Springs kept the hot anions from pairing. So fast a quench leaves more disorder than a real glass has, and the composition may really crystallise or unmix.", "cell": "Number 3 of 6. One cell's values scatter about the glass's.", "atoms_in_the_cell": {"Ge": 11, "O": 67, "Ta": 6, "Ti": 15}, "structure": {"method": "A learned potential's quench, last relaxed in r²SCAN+rVV10 by our DFT code.", "cubic_cell_side_angstrom": 10.874, "positions_angstrom": {"Ge": [[0.17, 3.85, 8.15], [7.2, 8.02, 2.26], [3.7, 10.57, 6.22], [8.75, 5.08, 4.35], [1.72, 2.32, 2.55], [4.36, 8.81, 0.82], [6.8, 1.74, 9.49], [2.42, 5.14, 1.4], [2.97, 7.21, 3.44], [7.99, 5.46, 8.97], [10.29, 2.41, 4.66]], "O": [[3.59, 10.13, 0.01], [6.66, 8.39, 4.06], [1.47, 7.35, 4.29], [1.01, 6.09, 0.95], [5.64, 9.24, 1.94], [2.87, 1.24, 6.35], [8.74, 7.32, 2.82], [7.98, 7.2, 8.62], [2.02, 0.85, 1.7], [8.34, 5.4, 10.77], [3.08, 2.11, 10.19], [8.48, 9.66, 6.46], [10.08, 7.49, 10.45], [5.88, 0.86, 2.65], [2.48, 6.43, 7.01], [10.1, 3.99, 0.87], [1.97, 7.67, 9.7], [0.08, 2.63, 3.06], [1.81, 0.32, 8.75], [0.24, 10.79, 6.53], [8.23, 4.6, 2.75], [4.28, 7.26, 4.58], [6.81, 9.3, 8.97], [1.94, 3.5, 1.29], [9.81, 9.92, 8.79], [4.57, 3.54, 6.11], [10.0, 9.02, 4.7], [1.0, 4.53, 9.69], [0.34, 8.42, 2.13], [6.81, 10.83, 5.2], [5.09, 10.82, 7.25], [9.04, 3.54, 5.11], [8.2, 1.94, 1.83], [0.87, 9.87, 10.85], [4.13, 8.2, 8.31], [6.17, 0.85, 10.84], [2.91, 2.51, 3.82], [8.32, 2.48, 10.12], [0.8, 2.42, 5.7], [6.32, 4.05, 0.72], [0.02, 4.92, 6.79], [6.11, 6.57, 1.94], [2.58, 9.34, 6.63], [5.11, 7.64, 10.62], [10.25, 6.0, 4.48], [7.62, 0.83, 8.21], [9.41, 0.91, 4.58], [3.7, 5.13, 0.2], [5.51, 6.19, 7.07], [3.87, 4.69, 8.57], [3.16, 5.56, 2.88], [6.22, 8.45, 6.69], [0.16, 1.36, 10.59], [1.89, 3.13, 7.87], [6.09, 5.74, 9.48], [5.58, 2.71, 8.77], [8.6, 10.65, 10.82], [2.09, 4.72, 5.18], [0.39, 7.84, 7.09], [9.69, 4.83, 8.95], [7.37, 4.4, 7.7], [10.42, 2.15, 8.14], [7.89, 10.04, 2.77], [3.05, 8.07, 1.83], [4.17, 10.3, 4.55], [7.69, 8.3, 0.55], [7.34, 5.87, 5.04]], "Ta": [[0.83, 8.08, 0.3], [5.41, 4.23, 7.61], [8.18, 3.7, 1.12], [5.81, 7.62, 8.62], [2.12, 0.48, 10.68], [5.98, 7.13, 5.38]], "Ti": [[6.83, 10.36, 7.19], [2.76, 3.11, 5.51], [2.29, 7.97, 7.87], [7.25, 0.48, 1.42], [10.39, 7.72, 3.54], [1.07, 6.07, 5.9], [5.53, 5.68, 0.46], [5.77, 10.34, 3.71], [8.47, 8.9, 9.97], [2.74, 3.74, 9.56], [10.23, 9.35, 7.04], [10.36, 5.36, 10.68], [9.65, 0.96, 9.67], [8.57, 10.25, 4.57], [1.19, 1.23, 7.33]]}}, "density": {"method": "The volume that VASP's r²SCAN+rVV10 gave after the learned potential's quench.", "known_error": "It was 4% from the measured density (root mean square) in 45 oxide glasses and dense films.", "g_per_cm3": 4.74}, "thermal_conductivity": {"method": "Calculated by the harmonic theory of Allen and Feldman, in r²SCAN+rVV10 without spin, by our plane-wave PAW DFT code. That relaxed the cell's atoms again at its volume, to 0.003 eV/Å, and found its force constants by perturbation theory, at 500 eV and Γ. They were interpolated to 4×4×4 wavevectors, with the long-ranged forces of the Born charges. A mode's diffusivity sums its couplings to the others by the heat flux, and we gave that sum's delta function a Gaussian's standard deviation of 1.2 meV, which is four spacings of the lower half of the modes. The modes have Bose–Einstein statistics, and the structure is frozen at every temperature. Anharmonicity, the long free paths of sound waves, any electrons' heat and a film's interfaces are left out.", "known_error": "It usually reads low, and it failed its check on films. For about 55 bulk oxide glasses at room temperature, it gave a median 0.8 of the measured value, and 0.65 to 1.1 for eight in ten. About a quarter of those were measured as diffusivities, which we multiplied by our own heat capacities. For 19 oxide and nitride films the median was 0.8 too, but that range was 0.5 to 1.6, and it predicted the changes between one laboratory's films no better than assuming none. In–Zn and In–Ga–Zn oxides read 0.45 to 0.75, and no oxide of Hf or Zr could be checked. Other temperatures are nearly unchecked, and the cold values can be much lower still, as Si₃N₄'s was at 100 K.", "at_300_k_w_per_m_k": 0.84, "along_x_y_and_z_at_300_k_w_per_m_k": [0.847, 0.793, 0.879], "by_temperature_w_per_m_k": {"100 K": 0.423, "150 K": 0.583, "200 K": 0.696, "250 K": 0.779, "300 K": 0.84, "400 K": 0.92, "500 K": 0.967, "600 K": 0.996}}, "dielectric_response": {"method": "Perturbation theory in r²SCAN+rVV10 by our DFT code, on a shifted 2×2×2 mesh, with the ions' part from the harmonic modes at Γ. One soft mode can dominate that part in a cell.", "known_error": "These weren't themselves checked against measurements. In 356 oxide cells both constants were a median 2% above those of a method in VASP, whose static constant erred by about 25% against measured oxides. That one was 1.6 to 1.8 times too high for five of nine films with much La or Zr, and only 0.4 to 0.6 of the four highest measured constants, those of Nb₂O₅, SrTa₂O₆, LaLuO₃ and a bismuth borate.", "electronic_dielectric_constant": 4.15, "static_dielectric_constant": 15.6, "mean_born_charges_e": {"Ge": 4.0, "O": -2.29, "Ta": 6.21, "Ti": 4.83}}, "run_times": ["r²SCAN+rVV10 relaxation, perturbation theory with a field and Allen–Feldman sums in our DFT code (99 atoms): 690 s on 16 vCPUs (AMD EPYC)."]}